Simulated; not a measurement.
{"material": "Ni12P5", "space_group": "I4/m (87)", "method": "Plane-wave PAW DFT in our DFT code, on a perfect, fully ordered crystal, which may really be disordered, or stable only at another pressure or temperature. The main method, r²SCAN, relaxed it at 0 K within its space group, and searched its primitive cell for a lower electronic or magnetic state. Its Fermi surface is in r²SCAN, PBEsol, LAK (the meta-GGA of Lebeda, Aschebrock and Kümmel) and HSE06, all from that structure and any moments, with no further search. Spin–orbit coupling is left out unless it's named. The interpolated bands were cut into sheets at a row of energies, for a thermal mean at 295 K, and Chambers's formula was summed over the electrons' semiclassical orbits on them, without magnetic breakdown. Except in any section on phonons, the scattering isn't calculated. Every state is assumed to have either the same mean free path λ or the same relaxation time, whose size then cancels from the weak-field Hall coefficient. In r²SCAN, PBEsol, LAK and HSE06 the sheets are the program's coarser ones, since the run with the usual ones failed. The Hall tensors for assumed scattering in r²SCAN, PBEsol, LAK and HSE06, at 295 K, and any bands' parts of them, come instead from further runs, in which our own code summed the weak-field limit of Chambers's formula over the sheets' triangles, with no orbits. Those sheets were cut at the usual accuracy.", "definitions": "The Hall tensor R is that of E = (R B) × J, and is negative for electrons. Its mean is a third of its trace. The Hall density is 1/|eR|, from that mean, and counts the carriers only for a single round pocket. ρλ is the resistivity times an equal path, and its mean is that of the mean conductivity. The Hall mobility is the size of the mean R over the mean resistivity, so in an anisotropic metal it mixes directions. It's left out where the anisotropy is extreme, or puts it above the mobility for every choice of axes. The ballistic conductance is per area of the named plane. x lies along a, y in the plane of a and b, and z at right angles to both.", "tests": "Our tests, as shares of a Hall tensor's largest component (or of 0.5e-10 m³/C, if that is more), for assumed scattering: in the main method, finer meshes and sheets moved about 4,000 metals' tensors at 0 K by a median 0.3%, about one in 100 by over 10%, and the worst by 56%. Our own sum over the triangles stands in for the orbits where the usual sheets failed, where ρλ differs over tenfold between directions, or where the tensors at 0 and 295 K lie very far apart. In PBEsol, VASP with BoltzTraP2 repeated 131 cells of up to 8 atoms within a median 2.5% for equal paths and 5% for equal times, though a tenth were over about 20% off, and the worst 73%. The finer settings moved the mean transverse magnetoresistance at 100 T nm by a median 0.3% of itself and up to 20%, where it's over 0.001%. HSE06's k-mesh is twice as coarse as the others', and neither it nor the phonons' meshes were tested.", "lab_check": "Our Hall coefficients missed their lab check, which was fixed beforehand for equal paths. In 15 nonmagnetic compounds at room temperature, two of them silicides and none an aluminide, the main method's differed from the measured ones by a median 59%, with one sign wrong, and 5 of 14 elements' signs were wrong too. For equal times the compounds' differed by 57%, with no sign wrong. With the phonons' own scattering they differed by 39%, with no sign wrong, in the 14 that gave a value. Most of the measurements are of films or were read off figures, and three doubtful ones were left out. Other studies of three of our worst misses, which we looked for only afterwards, differ from those used by up to tenfold and lie nearer to ours, so these figures may overstate our errors up to twofold.", "series": ["The Ni–P system: Hall coefficients"], "doubts": ["Some of these results are doubtful; see the notes after them."], "with_the_phonons'_scattering": "Its phonons weren't calculated, so its stability is unchecked too.", "Hall_coefficient_at_295_K_for_assumed_scattering_1e-10_m3_C": {"r²SCAN": {"equal_mean_free_paths": {"field along a": 0.315, "field along c": 0.157, "mean": 0.263}, "equal_relaxation_times": {"field along a": 4.41, "field along c": -0.05, "mean": 2.92}}, "PBEsol": {"equal_mean_free_paths": {"field along a": 0.125, "field along c": -0.152, "mean": 0.033}, "equal_relaxation_times": {"field along a": 4.44, "field along c": -0.449, "mean": 2.81}}, "LAK": {"equal_mean_free_paths": {"field along a": 0.496, "field along c": 0.268, "mean": 0.42}, "equal_relaxation_times": {"field along a": 4.34, "field along c": 0.309, "mean": 3.0}}, "HSE06": {"equal_mean_free_paths": {"field along a": -0.056, "field along c": 1.05, "mean": 0.313}, "equal_relaxation_times": {"field along a": 4.63, "field along c": 1.62, "mean": 3.63}}}, "its_mean_for_equal_paths": {"sign": "It's within 0.05e-10 m³/C of zero in at least one method, so its sign is unsure.", "range_across_methods_1e-10_m3_C": 0.387, "as_percent_of_their_mean_size": 150.0}, "from_that_mean": {"r²SCAN": {"sign": "as of holes", "Hall_density_1e22_per_cm3": 23.8, "Hall_density_per_atom": 2.56, "Hall_mobility_for_each_nm_of_path_cm2_V_s": 0.172}, "LAK": {"sign": "as of holes", "Hall_density_1e22_per_cm3": 14.9, "Hall_density_per_atom": 1.6, "Hall_mobility_for_each_nm_of_path_cm2_V_s": 0.273}, "HSE06": {"sign": "as of holes", "Hall_density_1e22_per_cm3": 19.9, "Hall_density_per_atom": 2.15, "Hall_mobility_for_each_nm_of_path_cm2_V_s": 0.188}}, "by_band_in_r²SCAN_for_equal_paths": {"about": "The bands near the Fermi level, upwards in energy, but for those with next to no part. Two that a screw axis sticks together on a face of the zone count as one.", "bands": [{"percent_of_the_conductivity": 1.2, "part_of_the_mean_Hall_coefficient_1e-10_m3_C": 0.402}, {"percent_of_the_conductivity": 22.8, "part_of_the_mean_Hall_coefficient_1e-10_m3_C": 2.15}, {"percent_of_the_conductivity": 48.9, "part_of_the_mean_Hall_coefficient_1e-10_m3_C": 1.15}, {"percent_of_the_conductivity": 25.7, "part_of_the_mean_Hall_coefficient_1e-10_m3_C": -3.1}, {"percent_of_the_conductivity": 1.4, "part_of_the_mean_Hall_coefficient_1e-10_m3_C": -0.33}]}, "magnetoresistance": {"about": "The rise of the resistivity in a field, in % and to no finer than 0.001, for equal paths. It depends only on the field times the path. A mean is over fields and currents along x, y and z. These values have no lab check.", "transverse_mean": {"r²SCAN": {"100 T nm": 2.8, "1000 T nm": 64.0}, "PBEsol": {"100 T nm": 3.0, "1000 T nm": 66.0}, "LAK": {"100 T nm": 2.7, "1000 T nm": 62.0}, "HSE06": {"100 T nm": 2.6, "1000 T nm": 64.0}}, "longitudinal_mean": {"r²SCAN": {"100 T nm": 1.2, "1000 T nm": 19.0}, "PBEsol": {"100 T nm": 1.3, "1000 T nm": 20.0}, "LAK": {"100 T nm": 1.1, "1000 T nm": 18.0}, "HSE06": {"100 T nm": 1.0, "1000 T nm": 17.0}}, "in_r²SCAN_at_100_T_nm": {"field along x": {"current along x": 1.5, "current along y": 3.3, "current along z": 2.1}, "field along y": {"current along x": 3.3, "current along y": 1.5, "current along z": 2.1}, "field along z": {"current along x": 3.1, "current along y": 3.1, "current along z": 0.59}}}, "Fermi_surface": {"r²SCAN": {"rho_lambda_1e-16_ohm_m2": {"along a": 18.7, "along c": 11.2, "mean": 15.3}, "mean_speed_1e5_m_s": 3.02, "ballistic_conductance_1e15_S_m2": {"(001)": 0.567, "(100)": 0.426, "(110)": 0.405, "(101)": 0.557, "(111)": 0.543}}, "PBEsol": {"rho_lambda_1e-16_ohm_m2": {"along a": 18.6, "along c": 11.2, "mean": 15.3}, "mean_speed_1e5_m_s": 2.87, "ballistic_conductance_1e15_S_m2": {"(001)": 0.566, "(100)": 0.429, "(110)": 0.406, "(101)": 0.556, "(111)": 0.542}}, "LAK": {"rho_lambda_1e-16_ohm_m2": {"along a": 18.7, "along c": 11.3, "mean": 15.4}, "mean_speed_1e5_m_s": 3.01, "ballistic_conductance_1e15_S_m2": {"(001)": 0.56, "(100)": 0.424, "(110)": 0.405, "(101)": 0.552, "(111)": 0.539}}, "HSE06": {"rho_lambda_1e-16_ohm_m2": {"along a": 20.2, "along c": 12.3, "mean": 16.6}, "mean_speed_1e5_m_s": 4.25, "ballistic_conductance_1e15_S_m2": {"(001)": 0.514, "(100)": 0.389, "(110)": 0.376, "(101)": 0.51, "(111)": 0.498}}}, "at_0_K": {"Hall_coefficient_1e-10_m3_C": {"r²SCAN": {"equal_mean_free_paths": {"field along a": 0.399, "field along c": 3.14, "mean": 1.31}, "equal_relaxation_times": {"field along a": 5.01, "field along c": 1.57, "mean": 3.86}}}, "largest_change_of_a_component_with_finer_meshes_and_sheets_in_r²SCAN": {"equal_mean_free_paths": {"1e-10_m3_C": 0.002, "percent_of_the_largest_component": 0.1}, "equal_relaxation_times": {"1e-10_m3_C": 0.007, "percent_of_the_largest_component": 0.1}}}, "copper_calculated_likewise": {"Hall_coefficient_at_295_K_1e-10_m3_C": {"with_the_phonons'_scattering": {"r²SCAN": -0.399, "PBEsol": -0.389, "RPBE": -0.477}, "equal_mean_free_paths": {"r²SCAN": -0.357, "PBEsol": -0.358, "LAK": -0.35, "HSE06": -0.375}, "equal_relaxation_times": {"r²SCAN": -0.452, "PBEsol": -0.453, "LAK": -0.444, "HSE06": -0.472}}, "transverse_magnetoresistance_at_100_T_nm_percent": {"r²SCAN": 0.027, "PBEsol": 0.027, "LAK": 0.027, "HSE06": 0.028}}, "structure_in_r²SCAN": {"conventional_cell": {"lengths_A": [8.5401, 8.5401, 5.0227], "angles_deg": [90.0, 90.0, 90.0]}, "primitive_vectors_A": [[-4.2701, 4.2701, 2.5114], [4.2701, -4.2701, 2.5114], [4.2701, 4.2701, -2.5114]], "fractional_sites": [["Ni", 0.3652, 0.0607, 0.4258], ["Ni", 0.6348, 0.9393, 0.5742], ["Ni", 0.0607, 0.6348, 0.6955], ["Ni", 0.9393, 0.3652, 0.3045], ["Ni", 0.0672, 0.3654, 0.9358], ["Ni", 0.4296, 0.1314, 0.0642], ["Ni", 0.3654, 0.4296, 0.2983], ["Ni", 0.1314, 0.0672, 0.7017], ["Ni", 0.9328, 0.6346, 0.0642], ["Ni", 0.5704, 0.8686, 0.9358], ["Ni", 0.6346, 0.5704, 0.7017], ["Ni", 0.8686, 0.9328, 0.2983], ["P", 0.0, 0.0, 0.0], ["P", 0.5866, 0.1949, 0.7815], ["P", 0.4134, 0.8051, 0.2185], ["P", 0.1949, 0.4134, 0.6083], ["P", 0.8051, 0.5866, 0.3917]]}, "notes_on_the_results": {"doubts": ["In HSE06 the program warned of a possible lower state, with a gap or unpaired spins, though true metals can get that warning too. None was searched for.", "In r²SCAN its bands' parts of the mean Hall coefficient for equal paths nearly cancel, so unequal scattering could change even its sign.", "In r²SCAN, PBEsol and LAK the Hall tensor's terms change sharply with energy, which our row of energies may not resolve, so at 295 K it may be 10% off or more."]}, "run_times": ["relaxation of the crystal in our DFT code, with no result as it ran out of memory: 3,019 s on 32 vCPUs (Intel Xeon).", "r²SCAN relaxation of the crystal, with a search for lower electronic states, in our DFT code (17 atoms): 133 s on one H100.", "r²SCAN Fermi sheets at 295 K, with their orbits in a magnetic field, in our DFT code, in which at least one calculation stopped for want of memory: 282 s on 16 vCPUs (AMD EPYC 9755).", "r²SCAN Fermi sheets at 295 K, with their orbits in a magnetic field, in our DFT code (17 atoms): 214 s on 16 vCPUs (AMD EPYC).", "r²SCAN Fermi sheets at 0 K, with their orbits in a magnetic field, in our DFT code, 2 runs (17 atoms): 120 to 360 s each on 16 vCPUs (Intel Xeon).", "PBEsol Fermi sheets at 295 K, with their orbits in a magnetic field, in our DFT code, in which at least one calculation stopped for want of memory: 375 s on 16 vCPUs (Intel Xeon).", "PBEsol Fermi sheets at 295 K, with their orbits in a magnetic field, in our DFT code (17 atoms): 192 s on 16 vCPUs (Intel Xeon).", "LAK Fermi sheets at 295 K, with their orbits in a magnetic field, in our DFT code, in which at least one calculation stopped for want of memory: 166 s on 16 vCPUs (AMD EPYC).", "LAK Fermi sheets at 295 K, with their orbits in a magnetic field, in our DFT code (17 atoms): 223 s on 16 vCPUs (AMD EPYC 9755).", "HSE06 Fermi sheets at 295 K, with their orbits in a magnetic field, in our DFT code, in which at least one calculation stopped for want of memory: 1,470 s on 16 vCPUs (AMD EPYC).", "HSE06 Fermi sheets at 295 K, with their orbits in a magnetic field, in our DFT code (17 atoms): 141 s on 16 vCPUs (AMD EPYC).", "r²SCAN Fermi sheets at 295 K, for the sum over their triangles, in our DFT code, in which at least one calculation stopped for want of memory: 226 s on 16 vCPUs (Intel Xeon).", "r²SCAN Fermi sheets at 295 K, for the sum over their triangles, in our DFT code (17 atoms): 1,556 s on 32 vCPUs (Intel Xeon).", "PBEsol Fermi sheets at 295 K, for the sum over their triangles, in our DFT code, in which at least one calculation stopped for want of memory: 116 s on 16 vCPUs (AMD EPYC).", "PBEsol Fermi sheets at 295 K, for the sum over their triangles, in our DFT code (17 atoms): 464 s on 32 vCPUs (AMD EPYC).", "LAK Fermi sheets at 295 K, for the sum over their triangles, in our DFT code, in which at least one calculation stopped for want of memory: 204 s on 16 vCPUs (Intel Xeon).", "LAK Fermi sheets at 295 K, for the sum over their triangles, in our DFT code (17 atoms): 981 s on 32 vCPUs (Intel Xeon).", "HSE06 Fermi sheets at 295 K, for the sum over their triangles, in our DFT code (17 atoms): 1,761 s on 16 vCPUs (AMD EPYC)."]}